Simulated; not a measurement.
{"formula": "CuMnAm2O6", "space_group": "P2_1/c", "property": "relaxed structure and formation energy", "method": {"name": "r²SCAN+U (U = 3 eV on Cu and 1.7 eV on Mn)", "program": "dft", "known_error": "On oxides, oxysalts and halides of mono- and divalent Cu in our tests, each left out of the fit of its elements' energies, it missed measured formation enthalpies by 0.02 eV per atom on average."}, "notes": ["DFT took every step of the relaxation. No distortion of lower symmetry was looked for, except any that an order of spins or orbitals brings, so the crystal may be unstable against one.", "The values with spin–orbit coupling rest on a further run, with no atom moved and the spins started along c. All the others leave it out. With Pa to Cm we haven't tested the coupling's effect on the formation energy against measurement, and it can differ much between functionals and between programs.", "The hull is built from a list of measured and predicted phases of these elements, in the same method. Most of those were relaxed by a learned potential and then loosely by DFT, which in a few left the potential's cell as it was.", "The energies of the metals with a U, and of O₂, F₂ and Cl₂, each have a shift that is fitted to measured formation enthalpies.", "The density takes Am's mass number as 243.", "A label such as O1 counts that element's sites, in the structure's order.", "Our list of phases has no other structure of this formula, so none was compared.", "Nearly all the compounds of Am from which the hull is built are copies of like elements' compounds, so a missing competing phase is likelier than usual.", "A partly filled 5f shell has several states in r²SCAN, and a calculation can end in one that is up to 0.1 eV per atom above the lowest, with another gap and another ranking of the magnetic orders. In our tests against measurement, r²SCAN bound trivalent americium too weakly, by about 0.8 eV for each Am atom, and tetravalent by 0.4. So it can make americium divalent where it really isn't.", "The moments on americium are the spins alone, without the orbital moment. In trivalent americium, the usual kind, the orbital moment cancels the spin, so americium may really have no moment.", "Americium has no stable isotope, so this crystal is radioactive.", "r²SCAN+U can choose the wrong magnetic order, or give one to a crystal that really has none."], "caution": "Some of these results are doubtful; see the notes after them.", "values": {"formation_energy_eV_per_atom": -2.419, "energy_above_hull_meV_per_atom": 99, "band_gap_eV": 0.0, "states_at_fermi_level_per_eV_per_atom": 0.24, "unenhanced_sommerfeld_coefficient_mJ_per_K2_per_mol_of_atoms": 0.56, "density_g_per_cm3": 10.03, "volume_Å3_per_atom": 11.59, "magnetic_order": "ferrimagnetic", "kind_of_order_is_decided_in_this_method": true, "net_moment_μB_per_formula_unit": 14.0, "formation_energy_with_spin_orbit_eV_per_atom": -2.456, "band_gap_with_spin_orbit_eV": 0.0, "states_at_fermi_level_with_spin_orbit_per_eV_per_atom": 0.55, "dimensions_of_bonding": 3, "is_polar": false, "nearest_neighbours_Å": {"Mn–O": 1.9, "Cu–O": 1.95, "Am–O": 2.29}, "neighbours": {"Cu": "6 O (2 at 1.95, 2 at 2.14 and 2 at 2.22 Å) [CuO₆ octahedron, uneven bonds]", "Mn": "6 O (2 at 1.90, 2 at 1.92 and 2 at 1.96 Å) [MnO₆ octahedron]", "Am": "8 O at 2.29 to 2.75 Å [1 more O at 3.17 Å]", "O1": "1 Mn at 1.90 Å, 1 Cu at 2.22 Å and 3 Am (1 at 2.29, 1 at 2.53 and 1 at 2.75 Å)", "O2": "1 Mn at 1.96 Å, 1 Cu at 2.14 Å and 3 Am (1 at 2.34, 1 at 2.49 and 1 at 2.75 Å)", "O3": "1 Mn at 1.92 Å, 1 Cu at 1.95 Å (Mn–O–Cu 152°) and 2 Am at 2.33 and 2.43 Å"}, "shortest_distances_of_other_pairs_Å": {"Mn–Am": 3.15, "Cu–Am": 3.16, "Cu–Mn": 3.75, "Am–Am": 3.78}, "lowest_mixture_of_other_formulas": [{"formula": "AmO2", "space_group": "Fm-3m", "share_of_atoms": 0.6, "formation_energy_eV_per_atom": -3.191}, {"formula": "CuMnO2", "space_group": "C2/m", "share_of_atoms": 0.4, "formation_energy_eV_per_atom": -1.508, "structure_is_from": "the Materials Project"}], "energy_above_that_mixture_meV_per_atom": 99}, "structure": {"cell": {"a": 5.43, "b": 5.696, "c": 9.266, "beta": 125.99}, "sites": [["Cu", "2a", 0, 0, 0], ["Mn", "2d", 0.5, 0, 0.5], ["Am", "4e", 0.2468, 0.0544, 0.751], ["O", "4e", 0.1624, 0.1659, 0.4603], ["O", "4e", 0.2909, 0.7013, 0.4624], ["O", "4e", 0.3348, 0.0265, 0.2521]], "relaxed_in": "r²SCAN+U (U = 3 eV on Cu and 1.7 eV on Mn)", "before_relaxation": {"source": "a guess, made by putting other elements into another crystal's structure, with its cell estimated from like compounds, by learned potentials and a fit to DFT's volumes", "space_group": "P2_1/c", "cell": {"a": 5.374, "b": 5.685, "c": 9.099, "beta": 125.92}, "sites": [["Cu", "2a", 0, 0, 0], ["Mn", "2d", 0.5, 0, 0.5], ["Am", "4e", 0.2347, 0.0653, 0.7496], ["O", "4e", 0.1694, 0.1872, 0.455], ["O", "4e", 0.2631, 0.7151, 0.4532], ["O", "4e", 0.3399, 0.0253, 0.2505]]}}, "notes_on_the_results": {"notes": ["The states at the Fermi level are averaged over about 0.1 eV. Its bands overlap so little that this average may be what gives it most of them, so they and the Sommerfeld coefficient are only rough.", "Through its 6 O, Cu shares faces with 2 Am, edges with 4 Am, and corners with 6 Mn and 2 Am. Through its 6 O, Mn shares faces with 2 Am, edges with 4 Am, and corners with 6 Cu and 2 Am. Through its 8 O, Am shares faces with 1 Cu and 1 Mn, edges with 2 Cu, 2 Mn and 4 Am, and corners with 1 Cu, 1 Mn and 6 Am.", "The formation energy is relative to Cu's fitted energy, Mn's fitted energy, distorted double hcp Am (antiferromagnetic in r²SCAN, unlike the real metal) and O₂'s fitted energy.", "The relaxed crystal is itself among the listed phases, one built by analogy with a form of Nd₂CuMnO₆.", "Occupations of the d shells' natural orbitals, out of 1 for each spin, with U = 3 eV on Cu and 1.7 eV on Mn: Cu, majority 1.00, 0.99 × 4 and minority 1.00, 0.99 × 2, 0.97, 0.46; Mn, majority 0.99 × 3, 0.60, 0.52 and minority 0.30, 0.28, 0.12, 0.11, 0.10.", "The electrons with a U may settle in several states, and this is the lowest that a search found in this cell.", "Any gap is under 0.05 eV, as the valence and conduction bands touch or nearly do. r²SCAN puts the filled 5f levels of americium too high and the empty ones too low, which can close a gap, and then makes its magnetic order unreliable.", "With spin–orbit coupling it has no gap, as the valence and conduction bands, of both spins together, overlap by at least 0.03 eV. Without it there is none, as they overlap by at least 0.02 eV. The two overlaps come from different k-points, so a change in them needn't all be the coupling's. Spin–orbit coupling's change in the states at the Fermi level is so large that it may come from a sharp peak in the density of states, and is then unreliable.", "The crystal comes out as a metal with its U, which suits insulators: a U favours moments, and an order of charges or orbitals that would open a gap can be missed."]}, "run_times": {"relaxation_and_ground_state": ["r²SCAN+U single point, 12 runs (20 atoms, spin-polarised): from 44 s (24 k-points, light settings) to 3.1 min (48 k-points) on 4 vCPUs (Intel Xeon), summing to 19 min.", "r²SCAN+U single point, 15 runs (spin-polarised): from 30 s (20 atoms, 90 k-points, light settings) to 5.7 min (20 atoms, 392 k-points) on 16 vCPUs (Intel Xeon), summing to 24 min.", "r²SCAN+U search for the lowest filling of the orbitals, 2 runs (20 atoms, 12 k-points, spin-polarised, light settings): 41 s to 4.3 min each on 4 vCPUs (Intel Xeon).", "r²SCAN+U relaxation, 3 runs (20 atoms, 180 k-points, spin-polarised): from 8.4 min to 12 min (both of those: 8 steps) on 16 vCPUs (Intel Xeon), summing to 31 min.", "r²SCAN+U single point with band energies, 4 runs (20 atoms, 392 k-points, spin-polarised): from 3.0 min (bands at 21 k-points) to 6.5 min (bands at 275 k-points) on 16 vCPUs (Intel Xeon), summing to 16 min.", "r²SCAN+U single point with density of states (20 atoms, 90 k-points, 720-point k-mesh for the density of states, spin-polarised): 2.0 min on 16 vCPUs (Intel Xeon).", "r²SCAN+U+SOC single point with density of states (20 atoms, 90 k-points, 720-point k-mesh for the density of states): 16 min on 16 vCPUs (Intel Xeon).", "r²SCAN+U+SOC single point with band energies (20 atoms, 90 k-points, bands at 20 k-points): 9.7 min on 16 vCPUs (Intel Xeon).", "Together these used 28 vCPU-hours."]}}